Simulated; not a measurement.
{"formula": "KLuW2O8", "space_group": "C2/c", "property": "the optical frequencies, with the atoms that move in each", "method": {"name": "lattice dynamics at Γ, starting from the crystal as relaxed in LAK", "program": "VASP 6.6.1", "run_in": "LAK", "as_run": ["VASP calculated the vibrations at Γ from displacements in LAK, for the relaxed crystal."], "in_general": "The harmonic frequencies at the zone centre of the primitive cell are calculated in the ground state's own method and magnetic order, for a metal or an insulator. They leave out the longitudinal shift, anharmonicity and the rest of the zone, so they can't show that a crystal is stable. Against 15 or more crystals' measurements, r²SCAN's and HSE06's highest frequency was typically 2 or 3% off, more if soft. Our DFT code gives the force constants, or VASP the forces on displaced atoms, from which our own scripts take them. The scripts impose the crystal's symmetry and the acoustic sum rule, and find the modes."}, "notes": ["VASP calculated the vibrations at Γ from displacements in LAK, for the relaxed crystal."], "structure": {"cell": {"a": 10.72, "b": 10.266, "c": 7.601, "beta": 131.16}, "sites": [["K", "4e", 0, 0.2008, 0.25], ["Lu", "4e", 0, 0.7735, 0.25], ["W", "8f", 0.1979, 0.4973, 0.2386], ["O", "8f", 0.0229, 0.3911, 0.9668], ["O", "8f", 0.1255, 0.0839, 0.6882], ["O", "8f", 0.1926, 0.4203, 0.4435], ["O", "8f", 0.2218, 0.1562, 0.1203]], "relaxed_in": "LAK", "starting_structure": "a measured one from the Crystallography Open Database"}, "values": {"lowest_optical_vibration_at_Γ_in_cm⁻¹": 64, "highest_vibration_at_Γ_without_the_longitudinal_shift_in_cm⁻¹": 947}, "notes_on_the_results": {"notes": ["Optical vibrations at Γ in cm⁻¹, each with the element that has the largest share of its kinetic energy: 64 (55% Lu), 88 (79% W), 94 (66% K), 100 (54% W), 101 (44% W), 107 (59% K), 107 (59% W), 112 (58% Lu), 113 (52% Lu), 120 (59% W), 126 (50% Lu), 135 (75% K), 147 (62% W), 148 (72% K), 158 (63% K), 159 (86% O), 160 (56% K), 167 (48% W), 171 (84% O), 178 (85% O), 188 (44% W), 193 (39% W), 205 (88% O), 220 (49% O), 220 (46% O), 234 (95% O), 234 (80% O), 254 (74% O), 268 (86% O), 285 (81% O), 285 (98% O), 288 (91% O), 291 (99% O), 298 (84% O), 308 (95% O), 320 (88% O), 325 (95% O), 347 (93% O), 352 (96% O), 353 (85% O), 368 (93% O), 377 (94% O), 380 (90% O), 403 (92% O), 410 (88% O), 421 (96% O), 422 (95% O), 431 (99% O), 435 (98% O), 446 (99% O), 458 (89% O), 521 (100% O), 525 (100% O), 599 (92% O), 618 (91% O), 676 (98% O), 682 (98% O), 746 (94% O), 758 (93% O), 776 (93% O), 780 (94% O), 781 (92% O), 782 (92% O), 818 (91% O), 845 (92% O), 893 (99% O), 922 (97% O), 932 (98% O), 947 (97% O). In a polar crystal these are the transverse frequencies.", "Each element's frequency in cm⁻¹, if one of its atoms moved in every primitive cell, all in step, with the other atoms held, as a root mean square over sites and directions: K 138, Lu 143, W 272 and O 525. The root mean square of all the frequencies at Γ, with the three acoustic ones as zero, is 446 cm⁻¹."]}, "run_times": {"this_calculation": ["VASP, LAK forces in one displaced cell for Γ phonons, 38 runs (24 atoms, 3×3×3 k-mesh): 3.9 to 16 min each on 16 vCPUs, summing to 4.6 h."]}}